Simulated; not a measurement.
{"formula": "Cs2HfCl6", "space_group": "Fm-3m", "property": "band gap", "method": {"name": "HSE06, without phonons or spin–orbit coupling, but for the values that name the coupling", "program": "dft"}, "notes": ["The change that spin–orbit coupling makes to the gap is from HSE06 made self-consistent with it."], "values": {"band_gap_eV": 5.53, "gap_type": "direct", "valence_top_at": "Γ", "conduction_bottom_at": "Γ", "least_direct_gap_eV": 5.53, "band_gap_with_spin_orbit_eV": 5.44, "least_direct_gap_with_spin_orbit_eV": 5.44}, "measured": ["Measured: optical gap 5.6 eV (powder, photoluminescence excitation maximum of the intrinsic 375 nm emission)."], "structure": {"cell": {"a": 10.289}, "sites": [["Cs", "8c", 0.25, 0.25, 0.25], ["Hf", "4a", 0, 0, 0], ["Cl", "24e", 0.2385, 0, 0]], "relaxed_in": "r²SCAN+rVV10", "starting_structure": "a calculated one from the Materials Project"}, "ground_state": {"method": "r²SCAN+rVV10", "program": "dft", "energy_above_hull_meV_per_atom": 0, "band_gap_eV": 4.59, "band_gap_with_spin_orbit_eV": 4.5, "magnetic_order": "none"}, "notes_on_the_results": {"notes": ["The conduction bands are as low at X, to within 0.01 eV."], "on_the_method": {"known_error": "In our tests on ten ionic halides to which it gave 4 to 6 eV, HSE06 was 1.1 to 2.6 eV narrower than the measured band gap."}}, "run_times": {"this_property": ["HSE06 single point with band energies (9 atoms, 3×3×3 k-mesh, bands at 3 k-points): 12 s on 16 vCPUs (Intel Xeon).", "HSE06 single point (9 atoms, 16 k-points): 9 s on 16 vCPUs (Intel Xeon).", "HSE06+SOC single point (9 atoms, 16 k-points): 48 s on 16 vCPUs (Intel Xeon).", "Together these used 18 vCPU-minutes."]}}